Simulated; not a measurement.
{"formula": "Sr3Pt4In4", "space_group": "Immm", "property": "Bader charges", "method": {"name": "r²SCAN, with Bader's analysis of the density", "program": "our DFT code", "known_error": "In our tests on over 100 crystals, our DFT code's and VASP's mean charges of an element differed by 0.01 e in the median, and by about 0.3 e at most, in perchlorates, where our DFT code's match a calculation with all the electrons."}, "notes": ["Sites are numbered by element in the order of the structure's list, and are given only where an element's atoms differ by 0.05 e or more.", "A Bader charge is not an oxidation state: in a salt it's usually smaller, and in an alloy it also counts how the atoms share the space.", "Our own script averages the atoms' charges, and gives any maximum of the density on a bond between two like atoms of a non-metal or metalloid to those atoms.", "Electrons between the atoms, as in an electride, count as an atom's unless the density has a maximum there.", "The values leave out spin–orbit coupling."], "values": {"mean_charges_e": {"Sr": 1.39, "Pt": -1.41, "In": 0.37}, "charges_of_unlike_sites_e": {"Sr1": 1.44, "Sr2": 1.37}, "mean_basin_volumes_Å3": {"Sr": 18.4, "Pt": 29.9, "In": 21.3}}, "structure": {"cell": {"a": 4.37, "b": 7.893, "c": 15.084}, "sites": [["Sr", "2a", 0, 0, 0], ["Sr", "4j", 0.5, 0, 0.3843], ["Pt", "4h", 0, 0.2018, 0.5], ["Pt", "4i", 0, 0, 0.2206], ["In", "8l", 0, 0.3021, 0.3264]], "relaxed_in": "r²SCAN", "starting_structure": "a calculated one from the Alexandria database"}, "ground_state": {"method": "r²SCAN", "program": "our DFT code", "energy_above_hull_meV_per_atom": 0, "magnetic_order": "none"}, "run_times": {"this_property": ["Our DFT code, r²SCAN single point with Bader charges (11 atoms, 384 k-points): 15 s on 16 vCPUs (AMD EPYC)."]}}